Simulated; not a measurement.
{"formula": "La2RuAgZn", "space_group": "P2_1/m", "property": "Bader charges", "method": {"name": "r²SCAN, with Bader's analysis of the density", "program": "our DFT code", "known_error": "In our tests on over 100 crystals, our DFT code's and VASP's mean charges of an element differed by 0.01 e in the median, and by about 0.3 e at most, in perchlorates, where our DFT code's match a calculation with all the electrons."}, "notes": ["A Bader charge is not an oxidation state: in a salt it's usually smaller, and in an alloy it also counts how the atoms share the space.", "Our own script averages the atoms' charges, and gives any maximum of the density on a bond between two like atoms of a non-metal or metalloid to those atoms.", "Electrons between the atoms, as in an electride, count as an atom's unless the density has a maximum there."], "structure": {"cell": {"a": 7.668, "b": 4.212, "c": 7.896, "beta": 107.74}, "sites": [["La", "2e", 0.1262, 0.25, 0.3475], ["La", "2e", 0.2719, 0.25, 0.9601], ["Ru", "2e", 0.8642, 0.25, 0.891], ["Ag", "2e", 0.6612, 0.25, 0.3413], ["Zn", "2e", 0.5512, 0.25, 0.6559]], "relaxed_in": "r²SCAN", "starting_structure": "a calculated one from the Alexandria database"}, "values": {"mean_charges_e": {"La": 1.21, "Ru": -1.29, "Ag": -0.98, "Zn": -0.15}, "mean_basin_volumes_Å3": {"La": 24.9, "Ru": 24.2, "Ag": 29.1, "Zn": 18.4}}, "ground_state": {"method": "r²SCAN", "program": "our DFT code", "energy_above_hull_meV_per_atom": 46, "magnetic_order": "none"}, "run_times": {"this_property": ["Our DFT code, r²SCAN single point with Bader charges (10 atoms, 384 k-points): 29 s on 16 vCPUs (AMD EPYC)."]}}